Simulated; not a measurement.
{"formula": "Rb2PdHBr6", "space_group": "C2/m", "property": "Bader charges", "method": {"name": "r²SCAN+rVV10, with Bader's analysis of the density", "program": "our DFT code", "known_error": "In our tests on over 100 crystals, our DFT code's and VASP's mean charges of an element differed by 0.01 e in the median, and by about 0.3 e at most, in perchlorates, where our DFT code's match a calculation with all the electrons."}, "notes": ["Sites are numbered by element in the order of the structure's list, and are given only where an element's atoms differ by 0.05 e or more.", "A Bader charge is not an oxidation state: in a salt it's usually smaller, and in an alloy it also counts how the atoms share the space.", "Our own script averages the atoms' charges, and gives any maximum of the density on a bond between two like atoms of a non-metal or metalloid to those atoms.", "Electrons between the atoms, as in an electride, count as an atom's unless the density has a maximum there."], "caution": "The crystal's structure or ground state is in some doubt; see the notes after the results.", "structure": {"cell": {"a": 11.787, "b": 7.876, "c": 8.083, "beta": 131.4}, "sites": [["Rb", "4i", 0.2476, 0, 0.7292], ["Pd", "2a", 0, 0, 0], ["H", "2d", 0, 0.5, 0.5], ["Br", "4i", 0.3088, 0, 0.3246], ["Br", "8j", 0.0138, 0.221, 0.7976]], "relaxed_in": "r²SCAN+rVV10", "starting_structure": "a calculated one from the Alexandria database"}, "values": {"mean_charges_e": {"Rb": 0.86, "Pd": 0.62, "H": 0.21, "Br": -0.43}, "charges_of_unlike_sites_e": {"Br1": -0.34, "Br2": -0.47}, "mean_basin_volumes_Å3": {"Rb": 28.6, "Pd": 15.4, "H": 3.7, "Br": 34.2}}, "ground_state": {"method": "r²SCAN+rVV10", "program": "our DFT code", "energy_above_hull_meV_per_atom": 41, "magnetic_order": "none"}, "notes_on_the_results": {"notes": ["The remaining notes are on the crystal's structure and ground state.", "In our runs, under 1% of the halogen-rich crystals that began from a measured structure were metals without moments. So the real crystal may distort, split its valences or take moments, and have a gap, though HSE06 seldom opened one in such a metal's own structure."]}, "run_times": {"this_property": ["Our DFT code, r²SCAN+rVV10 single point with Bader charges (10 atoms, 7×7×7 k-mesh): 20 s on 16 vCPUs (Intel Xeon)."]}}